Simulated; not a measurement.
{"formula": "LaZnGa", "space_group": "P6_3/mmc", "property": "vacancy", "of": {"defect": "Zn vacancy", "charge": 0}, "method": {"name": "r²SCAN supercell, relaxed in a fixed cell", "program": "dft", "known_error": "In 25 pure metals the vacancy's energy was 0.3 eV from the measured one on average and up to 1.1 eV off; no alloy or metallic compound was checked, and of magnetic compounds only two oxides, whose O vacancies were 0.3 and 0.9 eV too high."}, "notes": ["It is in a supercell of 48 atoms that repeats every 11.2 Å.", "Its cell was run without spin, so no moment was looked for.", "In the compound the chemical potential of Zn is at most its element's, and wherever it is lower, the vacancy costs less by as much.", "The remaining notes are on the crystal's structure and ground state.", "A real form can lie above another if it is made at high pressure or temperature. DFT can also misrank two forms, as r²SCAN puts rutile above anatase, and hcp Co above bcc."], "caution": "Some of these results are doubtful; see the notes after them.", "values": {"formation_energy_with_its_atom_put_in_its_element_eV": 1.36, "the_same_with_no_atom_moved_eV": 1.54, "element_as": "hcp Zn (space group P6_3/mmc)", "change_of_net_moment_muB": null}, "structure": {"cell": {"a": 4.493, "c": 8.049}, "sites": [["La", "2a", 0, 0, 0], ["Zn", "2c", "1/3", "2/3", 0.25], ["Ga", "2d", "1/3", "2/3", 0.75]], "relaxed_in": "r²SCAN", "starting_structure": "a calculated one from the Materials Project"}, "ground_state": {"method": "r²SCAN", "program": "dft", "energy_above_hull_meV_per_atom": 24, "magnetic_order": "none"}, "notes_on_the_results": {"notes": ["Another defect let the crystal relax to a form that is 20 meV per atom lower, so the crystal is unstable at 0 K, and these numbers are for the undistorted form.", "Relaxing moves the nearest atoms: 3 Ga by 0.08 Å outwards.", "A learned potential (PET-OMat) finds the crystal itself ready to distort, which may be its own error, so DFT started from the undistorted crystal. Other minima weren't looked for, and one may be lower.", "The remaining notes are on the crystal's structure and ground state.", "The crystal lies 24 meV per atom above another structure of this formula, one built by analogy with a form of ErZnGa, in space group P6_3mc."]}, "run_times": {"this_property": ["The learned potential PET-OMat, relaxations of a supercell with a vacancy (47 atoms, 1 defect position): 37 s on 16 vCPUs (AMD EPYC).", "r²SCAN relaxation in a fixed cell, 2 runs (16 k-points): 35 s (47 atoms, 5 steps) and 43 s (48 atoms, 4 steps) on 16 vCPUs (AMD EPYC).", "r²SCAN single point, 2 runs (6 atoms): 7 s (128 k-points) and 21 s (1,024 k-points) on 4 vCPUs (AMD EPYC).", "r²SCAN single point, 2 runs (47 atoms): 21 s (16 k-points) and 1.8 min (128 k-points) on 16 vCPUs (AMD EPYC).", "Together these used 67 vCPU-minutes.", "Its runs, timed or not, include those on the perfect crystal, but not any shared ones behind its element's energy."]}}